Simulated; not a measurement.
{"formula": "Cu2Cd3Br8", "space_group": "C2/m", "property": "spin–orbit splittings at the band edges", "method": {"name": "r²SCAN with spin–orbit coupling", "program": "dft", "known_error": "In our tests on 11 semiconductors with no atom heavier than tellurium, r²SCAN's split-off energies were typically 5% under the measured ones (in Carrier and Wei, arXiv:cond-mat/0403409), while its gaps are usually too narrow, and its spin splittings have had only one test against measurement (Sakano et al., arXiv:1205.3005)."}, "notes": ["The bands, and so the gap, were made self-consistent with spin–orbit coupling, with no atom moved.", "The crystal has an inversion, which with time reversal keeps every level twofold, so no band's spins are split.", "Coordinates of k are in the reciprocal axes of the conventional cell.", "The remaining notes are on the crystal's structure and ground state.", "r²SCAN binds monovalent Cu in halides too weakly against divalent Cu and the metal, by 0.3 to 0.5 eV for each Cu atom in our tests against measurement. So it makes the real CuCl, CuBr and CuI unstable, and halides with less Cu too stable.", "r²SCAN+rVV10 puts Cu's and Ag's filled d levels too high, so such a compound's gap is typically 1 to 2 eV too narrow, and can close."], "values": {"r²SCAN_gap_without_the_coupling_eV": 1.77, "r²SCAN_gap_with_the_coupling_eV": 1.76, "valence_top_at": "zone-boundary point k = (1, 0, 0)", "conduction_bottom_at": "Γ", "valence_spin_splitting_meV": 0, "valence_spin_splitting_coefficient_α_eV_Å": 0, "conduction_spin_splitting_meV": 0, "conduction_spin_splitting_coefficient_α_eV_Å": 0}, "structure": {"cell": {"a": 13.456, "b": 7.965, "c": 6.894, "beta": 110.08}, "sites": [["Cu", "4i", 0.3963, 0, 0.9308], ["Cd", "2a", 0, 0, 0], ["Cd", "4h", 0, 0.2525, 0.5], ["Br", "4i", 0.1248, 0, 0.75], ["Br", "4i", 0.3728, 0, 0.2568], ["Br", "8j", 0.1258, 0.2439, 0.2551]], "relaxed_in": "r²SCAN+rVV10", "starting_structure": "a calculated one from the Alexandria database"}, "ground_state": {"method": "r²SCAN+rVV10", "program": "dft", "energy_above_hull_meV_per_atom": 18, "magnetic_order": "none"}, "notes_on_the_results": {"notes": ["Without the coupling, neither edge is a threefold level that lies clear of the other bands, so no split-off energy is given."]}, "run_times": {"this_property": ["r²SCAN single point, 2 runs (13 atoms): 17 s (126 k-points) and 22 s (30 k-points) on 4 vCPUs (Intel Xeon).", "r²SCAN single point with band energies (13 atoms, 30 k-points, bands at 81 k-points): 7 s on 16 vCPUs (AMD EPYC).", "r²SCAN single point with band energies (13 atoms, 30 k-points, bands at 20 k-points): 10 s on 4 vCPUs (Intel Xeon).", "r²SCAN+SOC single point with band energies (13 atoms, 30 k-points, with a search for the band edges over many further k-points): 8 s on 16 vCPUs (AMD EPYC).", "Together these used 7.3 vCPU-minutes."]}}